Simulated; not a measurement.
{"material": "amorphous SiO₂/largely crystalline HfO₂ with an oxide layer of 75% Pb and 25% Ce", "family": "dipole layers between amorphous silica and largely crystalline hafnia", "design": {"dopant": "Pb", "codopant": "Ce", "share": 25}, "added_cations_1e14_per_cm2": {"Ce": 1.81, "Pb": 5.44}, "method": "Learned potentials made this structure. NEP89 quenched the two films, and PET-MAD relaxed them, and then, with every mass set to 25 u, melted the middle of the stack at 5000 K, held it at 3200 K for 4.5 ps, cooled it to 1400 K in 9 ps and then to 100 K, and relaxed it. r²SCAN at 500 eV (PAW, Γ point, dipole correction) then relaxed it for up to 12 steps, towards 0.12 eV/Å. Atoms tagged 0 stayed where the potentials put them, and those tagged 2 moved as one body. The undoped stacks' and crystalline oxides' values were calculated beforehand in the DFT code, with the same PAW files. A threshold shift is the vacuum step of a blank, which is the same stack with a layer of HfO₂, less this stack's.", "check_against_measurements": "This method missed its check: for six elements, differences between mean shifts were 0.32 V off, where 0.25 was allowed and predicting no change gives 0.44. That supports a large change's direction, and not its size. The other quantities are unchecked. No measured shift was compared for Ce. No measured shift was compared for Pb.", "limits": "There is no silicon channel, gate metal or fixed charge, and the layer was put at the interface by hand. The potentials have no explicit long-range electrostatics. PET-MAD's energies favour large dipoles more than r²SCAN's do, so it probably exaggerates differences between layers. The slab's free faces can set its gap. The melt's height is fixed by an assumed volume for each oxide, which the added thickness mostly repeats.", "note": "This is one small glass. Its step scatters from glass to glass by 0.6 to 1.2 V, depending on the layer, so only the mean of many is a prediction. A state's shares are as the DFT code divides it among the atoms, and another division would give other shares.", "zero_of_the_shifts": "The blank only adds HfO₂ to HfO₂, which should shift nothing, yet its vacuum step lies 0.26 ± 0.05 V from that of the stack with no layer, for an unknown cause. So the zero of these shifts is unsure by about that much, and those from the blank were mostly more negative than the measured ones.", "threshold_shift_of_all_cells_V": {"mean": -0.707, "standard_error": 0.065, "cells": 122, "mean_from_the_stack_with_no_layer": -0.448}, "r2SCAN": {"vacuum_step_hafnia_less_silica_eV": -1.386, "slab_gap_eV": 0.873, "highest_filled_state_shares": {"Si": 0.05, "O": 0.86, "Hf": 0.0, "Pb": 0.09, "Ce": 0.0}, "lowest_empty_state_shares": {"Si": 0.0, "O": 0.05, "Hf": 0.0, "Pb": 0.0, "Ce": 0.94}, "threshold_shift_V": -0.393, "largest_force_left_eV_per_angstrom": 0.113, "dopants": {"Ce": {"effective_coordination_number": 6.2, "oxygen_bond_angstrom": 2.319, "share_of_its_oxygens_on_Si": 0.29, "share_of_its_oxygens_on_Hf": 0.86}, "Pb": {"effective_coordination_number": 2.58, "oxygen_bond_angstrom": 2.254, "share_of_its_oxygens_on_Si": 0.73, "share_of_its_oxygens_on_Hf": 0.4}}, "Si_O_Si_bridges": 41, "oxygens_on_one_Si": 14, "O_O_bonds": 0}, "structure_from_the_learned_potentials": {"cell_angstrom": [10.5, 10.5, 30.0], "elements": "Si O O Si O O O O O O O O O O Si O O O O Si O Si O Si O O O Si O O Si O Si Si O O O O O Si O O Si Si Si Si Si O O O O O O Si Si O O O Si Si Si Si O O O O O O Si Si O O O O O Hf O O Hf Hf O O O Hf Hf O Hf O Hf O O Hf O O O O O O O O O O Hf Hf O Hf O Hf Hf Hf O O Hf O O O O O O O O Hf O O O O O O Hf O O Hf O Hf Hf O Hf O Hf Hf Hf O O O Pb Ce Pb O Pb O Ce O O Pb O O O O O Pb O Pb", "tags": "011000001100101101111111010100100110011011101011111001101100001100000110122221121212221222111222221221211121111121112211121121211222111122212122111111111111111111", "positions_angstrom": [[5.218, 5.362, 8.15], [1.868, 5.582, 9.161], [8.074, 3.502, 9.654], [4.324, 3.213, 6.261], [1.137, 1.319, 6.077], [6.629, 0.207, 6.279], [0.399, 10.289, 8.231], [4.559, 6.758, 7.591], [2.575, 3.278, 10.357], [5.173, 6.998, 15.584], [2.836, 3.386, 5.619], [2.194, 7.564, 6.807], [1.032, 8.139, 9.923], [7.838, 1.337, 8.396], [1.648, 3.942, 9.24], [8.911, 5.933, 10.161], [4.456, 1.588, 6.39], [9.126, 9.269, 9.948], [3.317, 6.973, 10.837], [1.714, 1.686, 16.958], [5.316, 5.56, 9.772], [4.437, 9.79, 9.514], [4.902, 9.725, 15.428], [5.109, 1.02, 11.494], [0.028, 6.51, 5.658], [2.363, 4.811, 15.236], [10.154, 7.907, 7.812], [1.749, 6.719, 10.385], [5.563, 3.87, 5.385], [4.366, 4.037, 7.683], [3.507, 3.739, 15.702], [4.326, 9.26, 6.438], [7.028, 4.199, 6.087], [9.222, 4.661, 9.262], [10.119, 9.847, 12.433], [3.38, 8.829, 8.803], [7.637, 2.713, 6.295], [5.635, 8.909, 10.14], [5.494, 10.175, 12.372], [1.472, 2.885, 6.355], [4.412, 4.883, 12.161], [7.675, 9.04, 11.941], [6.108, 8.795, 11.678], [0.607, 7.782, 6.488], [3.879, 3.56, 12.943], [0.201, 0.11, 6.609], [8.948, 10.012, 11.414], [4.567, 2.161, 12.457], [1.502, 0.216, 16.405], [2.954, 2.21, 15.942], [3.785, 8.263, 17.242], [1.792, 2.91, 7.947], [9.182, 0.542, 6.298], [4.67, 6.153, 11.164], [7.716, 1.93, 9.886], [9.522, 5.233, 7.708], [6.225, 1.688, 10.537], [0.511, 2.79, 16.855], [10.381, 8.952, 9.044], [7.81, 1.194, 6.795], [5.103, 0.162, 6.831], [3.623, 8.076, 7.377], [0.066, 3.788, 9.674], [8.633, 1.086, 10.961], [5.194, 0.178, 8.439], [0.514, 9.245, 5.774], [6.644, 5.122, 7.382], [0.252, 3.848, 5.882], [9.777, 5.136, 6.121], [5.218, 8.436, 16.357], [2.313, 3.183, 13.11], [8.309, 4.967, 5.399], [9.261, 4.822, 18.862], [5.441, 8.509, 22.791], [5.442, 5.79, 22.606], [1.944, 7.044, 24.188], [1.943, 5.791, 22.606], [3.63, 4.625, 20.924], [8.888, 6.045, 20.532], [5.439, 1.789, 24.18], [7.198, 1.927, 20.544], [3.689, 0.496, 24.544], [3.66, 9.927, 20.972], [7.19, 9.626, 23.076], [0.191, 4.382, 23.094], [1.938, 3.264, 22.797], [3.716, 8.621, 19.318], [7.188, 2.936, 24.614], [8.938, 1.789, 24.182], [8.941, 3.267, 22.801], [7.206, 7.246, 20.828], [3.792, 3.48, 19.175], [0.318, 5.518, 16.554], [7.19, 8.19, 24.61], [1.934, 0.54, 22.593], [8.945, 5.795, 22.612], [8.938, 0.542, 22.593], [1.943, 8.511, 22.79], [0.149, 7.186, 20.54], [0.189, 2.935, 24.615], [5.439, 0.538, 22.592], [3.899, 4.322, 17.138], [3.691, 4.379, 23.086], [1.966, 0.713, 20.478], [0.224, 4.612, 20.926], [5.474, 6.096, 20.563], [3.692, 8.192, 24.609], [1.904, 5.971, 20.526], [9.055, 6.232, 17.125], [0.214, 3.367, 19.092], [7.202, 9.945, 20.905], [5.359, 2.209, 18.739], [5.442, 7.042, 24.189], [1.907, 9.77, 19.064], [3.618, 7.16, 20.77], [7.599, 4.83, 16.815], [7.188, 0.494, 24.549], [3.694, 5.747, 24.561], [5.414, 4.738, 19.108], [0.304, 1.942, 20.519], [4.556, 3.711, 14.47], [3.692, 9.627, 23.072], [7.29, 4.696, 20.885], [2.117, 1.982, 18.548], [7.192, 5.748, 24.566], [10.402, 8.092, 17.17], [8.942, 8.513, 22.798], [3.637, 1.957, 20.6], [8.939, 0.798, 20.409], [5.441, 3.263, 22.795], [0.199, 5.748, 24.569], [1.938, 1.789, 24.181], [5.43, 7.443, 19.078], [5.437, 0.881, 20.442], [7.063, 8.671, 19.249], [8.453, 7.101, 15.419], [0.193, 9.629, 23.074], [0.186, 0.494, 24.55], [8.944, 7.046, 24.195], [0.16, 8.662, 19.112], [7.191, 4.381, 23.092], [0.145, 9.939, 20.922], [3.689, 2.936, 24.61], [0.196, 8.192, 24.608], [1.459, 1.82, 11.482], [7.201, 3.461, 18.794], [3.025, 10.436, 14.7], [5.654, 7.237, 12.007], [0.335, 3.986, 14.891], [3.857, 0.373, 10.601], [2.35, 6.327, 16.969], [8.928, 9.862, 18.933], [1.944, 4.651, 18.906], [6.694, 5.674, 14.821], [0.974, 6.168, 11.672], [9.03, 2.192, 18.785], [5.348, 9.953, 19.065], [1.987, 7.265, 18.846], [8.623, 7.284, 18.821], [8.842, 9.251, 15.905], [6.696, 8.683, 17.097], [9.441, 6.761, 12.082]]}, "structure_after_r2SCAN": {"cell_angstrom": [10.5, 10.5, 30.0], "elements": "Si O O Si O O O O O O O O O O Si O O O O Si O Si O Si O O O Si O O Si O Si Si O O O O O Si O O Si Si Si Si Si O O O O O O Si Si O O O Si Si Si Si O O O O O O Si Si O O O O O Hf O O Hf Hf O O O Hf Hf O Hf O Hf O O Hf O O O O O O O O O O Hf Hf O Hf O Hf Hf Hf O O Hf O O O O O O O O Hf O O O O O O Hf O O Hf O Hf Hf O Hf O Hf Hf Hf O O O Pb Ce Pb O Pb O Ce O O Pb O O O O O Pb O Pb", "tags": "011000001100101101111111010100100110011011101011111001101100001100000110122221121212221222111222221221211121111121112211121121211222111122212122111111111111111111", "positions_angstrom": [[5.218, 5.362, 8.15], [1.874, 5.565, 9.156], [8.048, 3.523, 9.642], [4.324, 3.213, 6.261], [1.137, 1.319, 6.077], [6.629, 0.207, 6.279], [0.399, 10.289, 8.231], [4.559, 6.758, 7.591], [2.514, 3.274, 10.402], [5.091, 7.566, 15.764], [2.836, 3.386, 5.619], [2.194, 7.564, 6.807], [1.01, 8.115, 9.937], [7.838, 1.337, 8.396], [1.634, 3.93, 9.238], [8.897, 5.939, 10.151], [4.456, 1.588, 6.39], [9.155, 9.28, 9.988], [3.307, 6.972, 10.845], [1.659, 2.37, 16.995], [5.341, 5.594, 9.762], [4.417, 9.816, 9.515], [4.944, 10.313, 15.292], [5.065, 1.065, 11.497], [0.028, 6.51, 5.658], [2.609, 5.352, 15.16], [10.154, 7.907, 7.812], [1.75, 6.697, 10.383], [5.563, 3.87, 5.385], [4.366, 4.037, 7.683], [3.633, 4.182, 15.671], [4.326, 9.26, 6.438], [7.028, 4.199, 6.087], [9.206, 4.667, 9.251], [10.073, 9.961, 12.482], [3.38, 8.829, 8.803], [7.637, 2.713, 6.295], [5.618, 8.933, 10.139], [5.481, 10.223, 12.364], [1.472, 2.885, 6.355], [4.481, 4.916, 12.119], [7.659, 9.097, 11.932], [6.091, 8.85, 11.671], [0.607, 7.782, 6.488], [3.96, 3.654, 12.976], [0.201, 0.11, 6.609], [8.929, 10.069, 11.422], [4.531, 2.194, 12.5], [1.285, 0.927, 16.474], [2.971, 2.727, 16.02], [3.801, 9.068, 17.199], [1.792, 2.91, 7.947], [9.182, 0.542, 6.298], [4.692, 6.198, 11.144], [7.674, 1.955, 9.871], [9.522, 5.233, 7.708], [6.19, 1.743, 10.544], [0.593, 3.603, 16.866], [10.381, 8.952, 9.044], [7.81, 1.194, 6.795], [5.103, 0.162, 6.831], [3.623, 8.076, 7.377], [0.047, 3.791, 9.678], [8.598, 1.124, 10.949], [5.194, 0.178, 8.439], [0.514, 9.245, 5.774], [6.644, 5.122, 7.382], [0.252, 3.848, 5.882], [9.777, 5.136, 6.121], [5.242, 9.115, 16.334], [2.38, 3.404, 13.231], [8.309, 4.967, 5.399], [9.427, 5.582, 18.808], [5.511, 9.279, 22.76], [5.512, 6.56, 22.576], [2.014, 7.814, 24.157], [2.013, 6.561, 22.576], [3.71, 5.381, 20.902], [8.958, 6.804, 20.484], [5.509, 2.559, 24.149], [7.282, 2.678, 20.524], [3.759, 1.266, 24.514], [3.732, 10.674, 20.935], [7.26, 10.397, 23.046], [0.261, 5.152, 23.063], [2.008, 4.034, 22.767], [3.776, 9.368, 19.297], [7.257, 3.706, 24.583], [9.008, 2.559, 24.152], [9.01, 4.037, 22.77], [7.264, 8.007, 20.796], [3.894, 4.172, 19.186], [0.606, 6.397, 16.456], [7.26, 8.961, 24.58], [2.004, 1.31, 22.562], [9.015, 6.565, 22.582], [9.007, 1.312, 22.563], [2.013, 9.281, 22.759], [0.227, 7.939, 20.41], [0.258, 3.706, 24.585], [5.509, 1.308, 22.562], [4.073, 4.832, 17.071], [3.76, 5.149, 23.056], [2.019, 1.441, 20.466], [0.318, 5.376, 20.892], [5.53, 6.837, 20.526], [3.762, 8.962, 24.578], [1.988, 6.715, 20.466], [9.25, 6.953, 17.102], [0.314, 4.097, 19.125], [7.252, 10.695, 20.873], [5.46, 2.92, 18.742], [5.512, 7.813, 24.158], [1.977, 10.479, 19.041], [3.665, 7.918, 20.743], [7.727, 5.497, 16.873], [7.257, 1.264, 24.518], [3.764, 6.517, 24.531], [5.46, 5.475, 19.071], [0.375, 2.693, 20.575], [4.677, 3.895, 14.472], [3.762, 10.397, 23.042], [7.38, 5.45, 20.814], [2.101, 2.662, 18.573], [7.262, 6.518, 24.536], [10.296, 8.862, 17.118], [9.012, 9.284, 22.768], [3.704, 2.692, 20.592], [9.012, 1.54, 20.396], [5.511, 4.033, 22.764], [0.269, 6.518, 24.539], [2.007, 2.559, 24.15], [5.463, 8.159, 19.024], [5.523, 1.607, 20.418], [7.124, 9.397, 19.208], [8.471, 7.658, 15.384], [0.262, 10.399, 23.044], [0.256, 1.264, 24.519], [9.014, 7.816, 24.164], [0.222, 9.436, 19.02], [7.26, 5.151, 23.061], [0.22, 10.679, 20.876], [3.758, 3.707, 24.58], [0.266, 8.962, 24.578], [1.231, 2.162, 11.706], [7.297, 4.203, 18.777], [2.929, 10.97, 14.819], [5.645, 7.291, 12.009], [0.492, 4.755, 14.882], [3.842, 0.402, 10.595], [2.74, 6.888, 16.948], [8.972, 10.586, 18.931], [2.096, 5.351, 18.859], [6.704, 6.232, 14.978], [0.964, 6.128, 11.662], [9.145, 2.932, 18.798], [5.417, 10.676, 19.027], [2.107, 7.931, 18.708], [8.602, 7.954, 18.748], [8.785, 9.86, 15.695], [6.728, 9.363, 17.026], [9.448, 6.858, 12.004]]}, "run_times": ["melt and quench of 2 cells with the learned potential PET-MAD, 64 runs (162 atoms): 2,190 to 7,304 s each on 4 vCPUs (AMD EPYC, Intel Xeon).", "r²SCAN relaxation, 128 runs (162 atoms): 320 to 14,587 s each on 16 vCPUs (AMD EPYC, Intel Xeon).", "HSE06 single point, 3 runs (162 atoms): 591 to 923 s each on 16 vCPUs (AMD EPYC)."]}